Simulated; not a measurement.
{"formula": "Ba3As4", "space_group": "Fdd2", "property": "surface energy and band edges", "of": {"face": "(1 0 0)", "termination": "As, with As at 0.11 Å and 3 Ba at 1.39 Å beneath it as cut"}, "method": {"name": "r²SCAN+rVV10 on a slab, with HSE06 for the band edges that are marked so", "program": "dft", "known_error": "In our tests on ten faces, ionisation energies were on average 0.4 eV off in HSE06 and 0.8 in r²SCAN, and up to 1.1 and 1.7 too low (MgO), and seven faces' affinities 0.3 and 0.4 eV off on average, and up to 0.9 and 1.2; the surface energy is untested."}, "notes": ["The band edges are the crystal's own, and leave out the face's states in the gap.", "The cut breaks 13.5 Ba–As (3.27 to 3.43 Å) and 3.4 As–As (2.46 Å) bonds per nm², for the two new faces together.", "The slab is bare and stoichiometric. A learned potential (PET-OMat) chose its cut and starting positions, from which r²SCAN+rVV10 relaxed it, with its middle held. A reconstruction may have been missed."], "caution": "Some of these results are doubtful; see the notes after them.", "structure": {"cell": {"a": 15.421, "b": 18.823, "c": 6.309}, "sites": [["Ba", "8a", 0, 0, 0], ["Ba", "16b", -0.001, 0.1675, 0.4907], ["As", "16b", 0.083, 0.0002, 0.4967], ["As", "16b", 0.0901, 0.3288, 0.498]], "relaxed_in": "r²SCAN+rVV10", "starting_structure": "a calculated one, made by putting other elements into a structure from the Materials Project or the Crystallography Open Database and relaxing it with the learned potential PET-OMat", "slab": {"atoms": 42, "thickness_A": 23.1, "surface_cell": {"a": 6.31, "b": 9.93, "gamma": 108.5}}}, "values": {"surface_energy_J_per_m2": 0.57, "ionisation_energy_eV": 3.19, "electron_affinity_eV": 2.57, "ionisation_energy_hse06_eV": 3.38, "electron_affinity_hse06_eV": 2.37, "gap_at_face_eV": 0.37, "filled_surface_states_above_valence_top_eV": 0.25, "tensile_surface_stress_averaged_over_directions_N_per_m": -0.8, "outer_atoms_move_out_from_slab_middle_A": {"As": -2.22}}, "ground_state": {"method": "r²SCAN+rVV10", "program": "dft", "energy_above_hull_meV_per_atom": 0, "magnetic_order": "none"}, "notes_on_the_results": {"notes": ["Relaxing forms new As–As bonds of 2.41 Å in place of severed ones.", "It moves As atoms by up to 2.3 Å, so the values are of a face that has rearranged, and may no longer end as it was cut.", "The remaining notes are on the crystal's structure and ground state.", "At its size, the gap in r²SCAN+rVV10 is typically 20 to 40% too narrow, by our tests, and can be under half the real one."]}, "run_times": {"this_property": ["The learned potential PET-OMat, first guess at the structure, which DFT may not use (14 atoms): 8 s on 4 vCPUs (AMD EPYC).", "The learned potential PET-OMat, screening and relaxations of candidate slabs, 3 runs (at most 128 atoms): from 47 s (1 face) to 4.0 min (16 faces) on 16 vCPUs, summing to 5.8 min.", "r²SCAN+rVV10 relaxation in a fixed cell, 7 runs (cell with vacuum): from 29 s (28 atoms, 12 k-points, 5 steps) to 3.4 min (84 atoms, 10 k-points, 6 steps) on 16 vCPUs (AMD EPYC), summing to 9.6 min.", "r²SCAN+rVV10 single point, 13 runs: from 12 s (28 atoms, 6 k-points, cell with vacuum) to 3.6 min (84 atoms, 21 k-points, cell with vacuum) on 16 vCPUs (AMD EPYC), summing to 21 min.", "r²SCAN+rVV10 single point, 4 runs: from 23 s (28 atoms, 6 k-points, cell with vacuum) to 37 s (14 atoms, 80 k-points) on 4 vCPUs (AMD EPYC), summing to 2.0 min.", "r²SCAN+rVV10 single point with band energies, 2 runs (42 atoms, cell with vacuum): 78 s (15 k-points, bands at 17 k-points) and 81 s (20 k-points, bands at 20 k-points) on 16 vCPUs (AMD EPYC).", "r²SCAN+rVV10 single point with band energies, 2 runs (14 atoms, bands at 1 k-point): 15 s (45 k-points) and 21 s (75 k-points) on 4 vCPUs (AMD EPYC).", "HSE06 single point with band energies (14 atoms, 45 k-points, bands at 2 k-points): 38 s on 32 vCPUs (AMD EPYC).", "HSE06 single point, 3 runs (6 k-points, cell with vacuum): from 70 s (28 atoms) to 11 min (56 atoms) on 16 vCPUs (AMD EPYC), summing to 13 min.", "Together these used 14 vCPU-hours.", "These runs were for 4 cuts of its faces together."]}}